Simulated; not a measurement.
{"stack_from_the_bottom_up": "Ir(111) | 1 atomic plane of W(110) | Ir(111)", "subject": "The electrical resistance and the adhesion of a thin crystalline layer between two conductors, as at the floor of a via in a chip's wiring.", "series": ["Conductors on both sides of 1 atomic plane of W(110) (what changes is the conductor, and with it the match of the lattices)", "Films of W(110) between two crystals of Ir(111) (what changes is the film's thickness)"], "method": {"structure": "Plane-wave PAW r²SCAN in our DFT code, at 0 K, with a smooth cutoff centred on 570 eV and no spin–orbit coupling. The slab has 164 atoms and 97 Å², with vacuum beyond it and a dipole correction. Its crystals share one plane lattice, at which each bulk was relaxed along the normal. Each lead's outer planes keep that bulk's spacing, and the upper ones move as one block. The rest was relaxed with 10 k-points in the plane and 0.2 eV of Gaussian smearing, without spin.", "search": "The learned potentials PET-MAD-XS and PET-MAD proposed forms, in 360 relaxations and short anneals. Those varied each crystal's translation and twin, and the number of each lead's atoms at its face (by whole formula units), which come from or go to its bulk. 2 of 2 independent searches ended within 0.01 J/m² of PET-MAD's lowest. r²SCAN relaxed 4 forms, and the lowest that kept both leads' crystals whole is given. The faces, their terminations and orientation, and the repeat were chosen, and not searched. The interfaces were kept sharp, so mixing and reaction weren't tried.", "resistance": "Landauer transmission at zero bias between two semi-infinite perfect crystals, from plane-wave PAW DFT in our DFT code, in r²SCAN, PBEsol, LAK (the meta-GGA of Lebeda, Aschebrock and Kümmel) and PBEsol+SOC (with spin–orbit coupling), all on one structure. The junction's potential comes from a slab of 314 atoms, with about 15 Å or more of each crystal, k-points that span 38 Å or more, a Gaussian smearing of 0.1 eV and no search for lower electronic states. Each crystal's potential comes from a bulk run of its own. The plane waves fade out smoothly around 570 eV in r²SCAN, 330 eV in PBEsol, 570 eV in LAK and 330 eV in PBEsol+SOC. The conductance per area, G, is averaged over the electrons' energies at 300 K, with the atoms at rest, and is summed over 50 inequivalent k-points in r²SCAN, on a fixed mesh of 12×8. With G₁ and G₂ the perfect crystals' ballistic conductances, the specific resistance is 1/G − (1/G₁ + 1/G₂)/2, a formula that takes the arriving electrons' directions to be randomised. 1 fΩ m² is 10⁻¹⁵ Ω m².", "adhesion": "The work of adhesion parts two materials. A bare lead is left with a perfect, pure face, for which any atoms come from or go to its bulk, and a film stays on its other side. The stack has the same layers from both ends, so only its upper side was parted. Each half keeps the stack's plane lattice, and was shaken and relaxed by r²SCAN, with no search for reconstructions. The energies are single points with 18 k-points and 0.15 eV of smearing, extrapolated to none, each with a search for lower electronic states, which tries other magnetic orders in r²SCAN only. PBEsol and RPBE use r²SCAN's structures, scaled evenly to their own mean volume of the two leads."}, "checks_and_errors": {"resistance": "This method missed its lab check. On sharp joins of 27 pairs of elemental metals, the main method differed from the resistances measured in cold, mostly sputtered multilayers by a factor of 1.8 on average, with 16 too high, and several off by over threefold. A magnet counted by a quarter of the sum of its two spins' resistances. Without the 4 pairs that mix most in those samples the mean factor was 1.6. Where two pairs' measurements differ by over 75%, it ordered them rightly 83% of the time. Through a layer of h-BN it was many orders of magnitude under the one measurement, whose transferred sheet may not have been in clean contact. We found no usable measurement for a conducting liner, a residue or a compound's join. As a second code, SIESTA with TBtrans repeated 88 of our smaller junctions in PBEsol, on the same structures and by the same formula. Of those, 53 had a liner or residue, and 81 were drawn at random. It gave no result on 2 more. It hadn't finished 2 more. Our DFT code's whole resistance differed from SIESTA's by a median 1.9%, and by at most 17%.", "adhesion": "Works of adhesion missed our lab check, on 12 similar pairs, nearly all with Cu. Clean cells at 0 K differed from the measurements, most of which were made hot, by 99% of their size on average (10 too high).", "our_tests_of_these_stacks": "In 12 stacks, longer leads with refined k-points moved the resistance by under 4%, but by 9% through graphene. In eight, denser k-points moved the work by under 1%. Relaxing 4 Å more of each lead moved the work by up to 3%, and the resistance by up to 4% in six joins and by 5, 9 and 21% through three crystalline films. In 11 such stacks drawn at random, a search of twice the effort from another seed found a form over 0.01 J/m² lower once, by 0.08 J/m². The match matters more: Mo(001) | TiN(001) | Mo(001) had about three times the resistance and twice the adhesion with Mo[100] along TiN[110], atom for atom, as with their cube axes aligned, at 8:9 cells.", "limits": "The film has no vacancies or grain boundaries, and its atoms are at rest, so it lacks a real film's own resistivity, and its resistance needn't rise with its thickness. A real liner is often amorphous, off its formula or oxidised. A small repeat has no widely spaced misfit dislocations, and fixes the crystals' orientation and strain."}, "layers_in_r²SCAN": {"lower Ir": {"crystal": "fcc", "surface_cells": 15, "principal_strains_in_the_plane_percent": [0.9, 0.2], "strain_along_the_normal_percent": -0.3}, "W": {"crystal": "bcc", "surface_cells": 14, "principal_strains_in_the_plane_percent": [-0.5, -1.8], "height_from_its_lowest_atom_to_its_highest_A": 0.0, "mean_and_largest_distance_of_an_atom_from_its_crystal's_site_A": [0.93, 1.25], "least_angle_between_its_closest_rows_and_those_of_the_crystal_below_deg": 11}, "upper Ir": {"crystal": "fcc", "surface_cells": 15, "principal_strains_in_the_plane_percent": [0.9, 0.2], "strain_along_the_normal_percent": -0.3, "least_angle_between_its_closest_rows_and_those_of_the_crystal_below_deg": 11, "orientation": "the lower lead's, turned by 180° about the normal"}, "atoms_added_to_the_lower_and_the_upper_lead's_perfect_face": [0, 0]}, "resistance": {"by_method": {"r²SCAN": {"specific_resistance_fOhm_m2": 1.02, "conductance_per_fOhm_m2": 0.6434, "perfect_crystal's_ballistic_conductance_per_fOhm_m2": 1.88, "percent_of_channels_reflected": 65.8, "change_in_the_resistance_on_every_other_k_point_percent": 3.5}, "PBEsol": {"specific_resistance_fOhm_m2": 0.939, "conductance_per_fOhm_m2": 0.6826, "perfect_crystal's_ballistic_conductance_per_fOhm_m2": 1.9, "percent_of_channels_reflected": 64.1, "change_in_the_resistance_on_every_other_k_point_percent": 3.7}, "LAK": {"specific_resistance_fOhm_m2": 1.14, "conductance_per_fOhm_m2": 0.5955, "perfect_crystal's_ballistic_conductance_per_fOhm_m2": 1.84, "percent_of_channels_reflected": 67.7, "change_in_the_resistance_on_every_other_k_point_percent": 2.8}, "PBEsol+SOC": {"specific_resistance_fOhm_m2": 1.02, "conductance_per_fOhm_m2": 0.6346, "perfect_crystal's_ballistic_conductance_per_fOhm_m2": 1.79, "percent_of_channels_reflected": 64.6, "change_in_the_resistance_on_every_other_k_point_percent": 1.7}}, "range_across_methods_as_percent_of_their_mean": 19.2, "what_it_adds_to_a_via_of_10_by_10_nm_in_r²SCAN_ohm": 10.2}, "adhesion": {"W | upper Ir": {"work_of_adhesion_J_m2": {"r²SCAN": 6.82, "PBEsol": 7.05, "RPBE": 5.93}, "work_functions_of_the_parted_faces_in_r²SCAN_eV": {"lower half": 5.39, "upper half": 5.55}}}, "with_copper_for_comparison": {"Cu(111) | 1 atomic plane of W(110) | Cu(111)": {"specific_resistance_fOhm_m2": {"r²SCAN": 0.764, "PBEsol": 0.736, "LAK": 0.842}, "work_of_adhesion_J_m2": {"r²SCAN": 4.16, "PBEsol": 4.33, "RPBE": 3.4}}}, "bonds_and_charges_in_r²SCAN": {"lower Ir | W": {"spacing_of_the_two_first_layers_A": 2.18, "their_ranges_of_heights_A": [0.02, 0.0], "pairs_of_the_two_materials": {"Ir-W": {"shortest_A": 2.67, "within_3.43_A": {"per_nm2": 43.2, "mean_A": 2.7}}}, "atoms_at_the_interface": {"lower Ir": {"Ir": {"atoms": 15, "mean_bader_charge_e": -0.36}}, "W": {"W": {"atoms": 14, "mean_bader_charge_e": 0.81}}}}, "W | upper Ir": {"spacing_of_the_two_first_layers_A": 2.18, "their_ranges_of_heights_A": [0.0, 0.02], "pairs_of_the_two_materials": {"W-Ir": {"shortest_A": 2.67, "within_3.43_A": {"per_nm2": 43.2, "mean_A": 2.7}}}, "atoms_at_the_interface": {"W": {"W": {"atoms": 14, "mean_bader_charge_e": 0.81}}, "upper Ir": {"Ir": {"atoms": 15, "mean_bader_charge_e": -0.36}}}}, "the leads' deeper relaxed planes": {"lower Ir": {"Ir": {"atoms": 30, "mean_bader_charge_e": -0.01}}, "upper Ir": {"Ir": {"atoms": 30, "mean_bader_charge_e": -0.01}}}, "net_bader_charge_e_per_nm2": {"lower Ir": -5.9, "W": 11.7, "upper Ir": -5.9}}, "notes": ["The W is partly rebuilt, with its atoms 0.9 Å from its crystal's sites on average, and up to 1.2 Å."], "structure": {"about": "The relaxed slab. Its first 30 atoms and its next 30 are perfect crystal, which the lower and the upper lead continue.", "cell_A": [[8.182, 0.0, 0.0], [1.4145, 11.8735, 0.0], [0.0, 0.0, 36.0]], "atoms_A": [["Ir", 2.734, 3.175, 8.713], ["Ir", 1.381, 5.549, 8.713], ["Ir", 8.209, 7.924, 8.713], ["Ir", 6.856, 10.299, 8.713], ["Ir", 4.088, 0.8, 8.713], ["Ir", 5.462, 3.175, 8.713], ["Ir", 4.108, 5.549, 8.713], ["Ir", 2.755, 7.924, 8.713], ["Ir", 1.401, 10.299, 8.713], ["Ir", 6.815, 0.8, 8.713], ["Ir", 8.189, 3.175, 8.713], ["Ir", 6.835, 5.549, 8.713], ["Ir", 5.482, 7.924, 8.713], ["Ir", 4.128, 10.299, 8.713], ["Ir", 1.36, 0.8, 8.713], ["Ir", 1.372, 3.968, 6.5], ["Ir", 8.201, 6.343, 6.5], ["Ir", 6.847, 8.718, 6.5], ["Ir", 5.494, 11.092, 6.5], ["Ir", 2.726, 1.594, 6.5], ["Ir", 4.1, 3.968, 6.5], ["Ir", 2.746, 6.343, 6.5], ["Ir", 1.393, 8.718, 6.5], ["Ir", 8.221, 11.092, 6.5], ["Ir", 5.453, 1.594, 6.5], ["Ir", 6.827, 3.968, 6.5], ["Ir", 5.474, 6.343, 6.5], ["Ir", 4.12, 8.718, 6.5], ["Ir", 2.766, 11.092, 6.5], ["Ir", 8.181, 1.594, 6.5], ["Ir", 2.734, 3.174, 26.428], ["Ir", 4.088, 0.8, 26.428], ["Ir", 6.856, 10.298, 26.428], ["Ir", 8.21, 7.924, 26.428], ["Ir", 1.381, 5.549, 26.428], ["Ir", 8.189, 3.174, 26.428], ["Ir", 1.361, 0.8, 26.428], ["Ir", 4.129, 10.298, 26.428], ["Ir", 5.482, 7.924, 26.428], ["Ir", 6.836, 5.549, 26.428], ["Ir", 5.462, 3.174, 26.428], ["Ir", 6.815, 0.8, 26.428], ["Ir", 1.401, 10.298, 26.428], ["Ir", 2.755, 7.924, 26.428], ["Ir", 4.108, 5.549, 26.428], ["Ir", 1.373, 3.968, 28.641], ["Ir", 2.726, 1.593, 28.641], ["Ir", 5.494, 11.092, 28.641], ["Ir", 6.848, 8.717, 28.641], ["Ir", 8.201, 6.343, 28.641], ["Ir", 6.827, 3.968, 28.641], ["Ir", 8.181, 1.593, 28.641], ["Ir", 2.767, 11.092, 28.641], ["Ir", 4.12, 8.717, 28.641], ["Ir", 5.474, 6.343, 28.641], ["Ir", 4.1, 3.968, 28.641], ["Ir", 5.453, 1.593, 28.641], ["Ir", 8.221, 11.092, 28.641], ["Ir", 1.393, 8.717, 28.641], ["Ir", 2.746, 6.343, 28.641], ["Ir", 6.822, 0.797, 15.38], ["Ir", 5.46, 3.16, 15.386], ["Ir", 4.115, 5.536, 15.385], ["Ir", 2.763, 7.917, 15.394], ["Ir", 1.408, 10.297, 15.389], ["Ir", 1.389, 0.81, 15.38], ["Ir", 8.204, 3.161, 15.387], ["Ir", 6.843, 5.536, 15.39], ["Ir", 5.487, 7.917, 15.392], ["Ir", 4.136, 10.308, 15.388], ["Ir", 4.074, 0.81, 15.38], ["Ir", 2.742, 3.142, 15.376], ["Ir", 1.388, 5.537, 15.384], ["Ir", 8.216, 7.917, 15.395], ["Ir", 6.862, 10.296, 15.389], ["Ir", 5.458, 1.584, 13.109], ["Ir", 4.105, 3.961, 13.108], ["Ir", 2.754, 6.337, 13.111], ["Ir", 1.401, 8.713, 13.113], ["Ir", 8.229, 11.087, 13.114], ["Ir", 8.191, 1.584, 13.109], ["Ir", 6.835, 3.962, 13.117], ["Ir", 5.481, 6.337, 13.109], ["Ir", 4.128, 8.712, 13.116], ["Ir", 2.773, 11.09, 13.111], ["Ir", 2.734, 1.588, 13.126], ["Ir", 1.383, 3.961, 13.107], ["Ir", 8.209, 6.335, 13.109], ["Ir", 6.856, 8.714, 13.111], ["Ir", 5.502, 11.09, 13.11], ["Ir", 4.1, 2.381, 10.894], ["Ir", 2.742, 4.753, 10.899], ["Ir", 1.39, 7.132, 10.902], ["Ir", 8.218, 9.506, 10.902], ["Ir", 5.449, 0.005, 10.9], ["Ir", 6.824, 2.378, 10.905], ["Ir", 5.468, 4.753, 10.902], ["Ir", 4.116, 7.131, 10.901], ["Ir", 2.764, 9.507, 10.904], ["Ir", -0.004, 0.006, 10.9], ["Ir", 1.366, 2.381, 10.895], ["Ir", 8.199, 4.753, 10.902], ["Ir", 6.843, 7.129, 10.904], ["Ir", 5.49, 9.508, 10.904], ["Ir", 2.722, 0.003, 10.894], ["W", 4.127, 8.737, 17.571], ["W", 5.48, 11.161, 17.571], ["W", 5.412, 1.574, 17.571], ["W", 6.834, 3.935, 17.571], ["W", 8.215, 6.317, 17.571], ["W", 6.849, 8.728, 17.571], ["W", 8.229, 11.117, 17.571], ["W", 8.236, 1.574, 17.571], ["W", 1.424, 3.901, 17.571], ["W", 2.754, 6.31, 17.571], ["W", 1.407, 8.727, 17.571], ["W", 2.796, 11.158, 17.571], ["W", 4.065, 3.905, 17.571], ["W", 5.475, 6.322, 17.571], ["Ir", 6.822, 0.797, 19.761], ["Ir", 1.409, 10.297, 19.752], ["Ir", 2.763, 7.917, 19.747], ["Ir", 4.115, 5.536, 19.756], ["Ir", 5.461, 3.16, 19.756], ["Ir", 4.074, 0.81, 19.761], ["Ir", 6.862, 10.296, 19.752], ["Ir", 8.216, 7.917, 19.747], ["Ir", 1.388, 5.537, 19.757], ["Ir", 2.742, 3.142, 19.765], ["Ir", 1.389, 0.81, 19.761], ["Ir", 4.136, 10.308, 19.754], ["Ir", 5.487, 7.917, 19.749], ["Ir", 6.843, 5.536, 19.752], ["Ir", 8.204, 3.161, 19.754], ["Ir", 5.458, 1.584, 22.032], ["Ir", 8.23, 11.087, 22.028], ["Ir", 1.401, 8.712, 22.028], ["Ir", 2.754, 6.337, 22.03], ["Ir", 4.105, 3.961, 22.034], ["Ir", 2.734, 1.588, 22.015], ["Ir", 5.503, 11.09, 22.031], ["Ir", 6.856, 8.713, 22.03], ["Ir", 8.209, 6.335, 22.032], ["Ir", 1.383, 3.961, 22.034], ["Ir", 8.191, 1.584, 22.032], ["Ir", 2.774, 11.09, 22.03], ["Ir", 4.128, 8.712, 22.026], ["Ir", 5.481, 6.337, 22.032], ["Ir", 6.835, 3.962, 22.024], ["Ir", 4.1, 2.381, 24.247], ["Ir", 5.449, 0.005, 24.241], ["Ir", 8.218, 9.506, 24.239], ["Ir", 1.391, 7.131, 24.239], ["Ir", 2.743, 4.753, 24.242], ["Ir", 1.366, 2.381, 24.246], ["Ir", 2.723, 0.003, 24.247], ["Ir", 5.49, 9.508, 24.238], ["Ir", 6.844, 7.128, 24.237], ["Ir", 8.199, 4.752, 24.239], ["Ir", 6.824, 2.378, 24.236], ["Ir", -0.004, 0.006, 24.241], ["Ir", 2.764, 9.507, 24.238], ["Ir", 4.116, 7.131, 24.24], ["Ir", 5.469, 4.753, 24.239]]}, "run_times": ["r²SCAN relaxation of a bulk crystal, in our DFT code, 2 runs (1 atoms): 6 s each on 8 vCPUs (AMD EPYC).", "r²SCAN relaxation of the bulk crystals on their common plane lattice, in our DFT code (1 atoms): 112 s on 16 vCPUs (AMD EPYC).", "search for the stack's forms with the learned potentials PET-MAD-XS and PET-MAD, 2 runs (164 atoms): 557 to 971 s each on 16 vCPUs (AMD EPYC).", "r²SCAN relaxation of the stack, in our DFT code, 4 runs (164 atoms): 270 to 721 s each on 32 vCPUs (AMD EPYC).", "r²SCAN single point, in our DFT code, in which at least one calculation stopped for want of memory: 1,595 s on 32 vCPUs (Intel Xeon).", "r²SCAN single point, in our DFT code, 3 runs (75 to 164 atoms): 71 to 156 s each on one H100.", "r²SCAN relaxation of one of the parted halves, in our DFT code, 2 runs (75 to 89 atoms): 239 to 461 s each on 16 vCPUs (AMD EPYC, Intel Xeon).", "r²SCAN single point, in our DFT code, in which at least one calculation stopped for want of memory, 2 runs: 974 to 1,016 s each on 16 vCPUs (AMD EPYC, Intel Xeon).", "PBEsol relaxation of a bulk crystal, in our DFT code (1 atoms): 5 s on 8 vCPUs (AMD EPYC).", "PBEsol single point, in our DFT code, in which at least one calculation stopped for want of memory: 409 s on 16 vCPUs (Intel Xeon).", "PBEsol single point, in our DFT code, 2 runs (89 to 164 atoms): 38 to 64 s each on one H100.", "RPBE relaxation of a bulk crystal, in our DFT code (1 atoms): 5 s on 8 vCPUs (AMD EPYC).", "RPBE single point, in our DFT code, in which at least one calculation stopped for want of memory: 235 s on 16 vCPUs (Intel Xeon).", "RPBE single point, in our DFT code, 2 runs (89 to 164 atoms): 41 to 80 s each on one H100.", "PBEsol single point, in our DFT code (75 atoms): 1,681 s on 16 vCPUs (Intel Xeon 6975P-C).", "RPBE single point, in our DFT code (75 atoms): 1,813 s on 16 vCPUs (Intel Xeon).", "r²SCAN transmission in our DFT code (314 atoms): 255 s on one H100.", "PBEsol transmission in our DFT code (314 atoms): 156 s on one H100.", "LAK transmission in our DFT code (314 atoms): 262 s on one H100.", "PBEsol+SOC transmission in our DFT code (314 atoms): 958 s on one H100."]}